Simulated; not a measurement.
{"formula": "Mg2GeBr6", "space_group": "P-31m", "property": "band gap under pressure", "method": {"name": "r²SCAN+rVV10, from cells of slightly less and more volume with the shape and atoms relaxed, at 0 K", "program": "dft", "known_error": "In our tests of r²SCAN on nine mostly stiff crystals without moments, the gap's dE/d ln V was on average 1.0 eV from the measured one and its dE/dP 7 meV per GPa, though a soft crystal's error per GPa can be many times that."}, "notes": ["Its molecules, chains or layers are only weakly bound to one another, so the modulus, and any slope per GPa, is rough.", "The remaining notes are on the crystal's structure and ground state.", "The gap of a halide in r²SCAN+rVV10 is typically 25 to 35% too narrow, by our tests."], "values": {"gap_slope_with_pressure_meV_per_GPa": -89.4, "gap_slope_with_log_volume_eV": 1.63, "least_direct_gap_slope_with_log_volume_eV": 1.63, "hydrostatic_bulk_modulus_GPa": 18.2}, "structure": {"cell": {"a": 6.75, "c": 6.274}, "sites": [["Mg", "2c", "1/3", "2/3", 0], ["Ge", "1a", 0, 0, 0], ["Br", "6k", 0.3475, 0, 0.243]], "relaxed_in": "r²SCAN+rVV10", "starting_structure": "a calculated one from the Alexandria database"}, "ground_state": {"method": "r²SCAN+rVV10", "program": "dft", "energy_above_hull_meV_per_atom": 10, "band_gap_eV": 3.46, "magnetic_order": "none"}, "notes_on_the_results": {"notes": ["With 2% less and more volume (steps of 0.02 in ln V), and the shape and atoms relaxed, the pressure changes by +0.40 and −0.33 GPa, which is a bulk modulus of 18.2 GPa. Each 1% of volume changes a by 0.17% and c by 0.67%.", "The r²SCAN+rVV10 gap changes by −35 meV when squeezed and by +30 meV when stretched, so dE/d ln V is 1.63 eV and dE/dP is −89.4 meV per GPa.", "The gap stays direct, so the least direct gap has nearly the same slope."]}, "run_times": {"this_property": ["r²SCAN+rVV10 relaxation in a fixed cell, 5 runs (9 atoms, 150 k-points): from 5 s (1 step) to 12 s (3 steps) on 16 vCPUs (Intel Xeon), summing to 42 s.", "r²SCAN+rVV10 single point with band energies, 3 runs (9 atoms, 4×4×4 k-mesh, bands at 18 k-points): 11 s each on 4 vCPUs (Intel Xeon), summing to 33 s.", "Together these used 13 vCPU-minutes."]}}